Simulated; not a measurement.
{"formula": "Ti3NbS6", "space_group": "R-3", "property": "altermagnetism and spin splitting", "method": {"name": "r²SCAN", "program": "dft", "known_error": "Its classing of a given order agreed with a second analysis for all 137 antiferromagnets in our tests, so it is as sure as the calculated order and structure."}, "notes": ["The remaining notes are on the crystal's structure and ground state.", "r²SCAN can give a metal moments that are too large, or that the real one lacks, and can choose the wrong order."], "caution": "The crystal's structure or ground state is in some doubt; see the notes after the results.", "structure": {"cell": {"a": 5.984, "c": 17.544}, "sites": [["Ti", "3a", 0, 0, 0], ["Ti", "6c", 0, 0, 0.3336], ["Nb", "3b", 0, 0, 0.5], ["S", "18f", 0.0015, 0.3378, 0.5846]], "relaxed_in": "r²SCAN", "starting_structure": "a calculated one from the Open Quantum Materials Database"}, "values": {"is_altermagnet": false, "largest_spin_moment_within_a_sphere_μB": 0.73}, "ground_state": {"method": "r²SCAN", "program": "dft", "energy_above_hull_meV_per_atom": 87, "magnetic_order": "antiferromagnetic", "kind_of_order_is_decided_in_this_method": false}, "notes_on_the_results": {"notes": ["In the calculated order, spins are parallel out to 5.98 Å, and opposed in all of the Nb–Nb pairs at 6.79 Å and in all at 9.05 Å. The real crystal's pattern can be another.", "It isn't an altermagnet, since a translation takes one spin's atoms to the other's, which makes the two spins' bands the same at every k-point. None of the orders that were searched is one.", "The remaining notes are on the crystal's structure and ground state.", "The magnetic order is undecided, since the lowest states are too close to rank with confidence."]}}